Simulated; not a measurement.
{"film": "amorphous In–Ga–Zn oxide (In:Ga:Zn = 1:4:1)", "defect": "one H in an oxygen vacancy", "method": "Plane-wave PAW DFT in VASP 6.6.1, with the potentials In_d, Ga_d_GW, Zn, O and H, at 450 eV, in a periodic amorphous cell of about 72 metal atoms, made self-consistent at the one k-point (¼, ¼, ¼). Each run begins with a rough one in PBEsol, which in a charged cell gives a BRMIX warning, as it starts from neutral atoms. Every run is a single point at a structure that r²SCAN relaxed in our DFT code, in a cell that a learned potential had quenched. A defect's structure is a minimum from a search about one site. It needn't be the lowest there, nor its charge the stable one. The cell has one defect for about 100 O, and a uniform background cancels any charge. Its O are matched to the perfect film's by the least movement, which also names any vacant site, and a distance from the defect is from the nearest of that site and its H. r²SCAN and LAK are meta-GGAs, and HSE06 is a screened hybrid. A shift is a core electron's binding energy, as XPS sees it, less its element's mean in the perfect cell. An initial-state shift has no hole, and is that of the depth of r²SCAN's 1s level, for the metals too. A shift with the hole comes from the cost in total energy of taking an electron from one atom's O 1s, In 3d, Ga 2p or Zn 2p shell and out of the cell, while the valence electrons relax, without spin, and the atoms and the other core electrons are held. That cost less the 1s level's depth is set against its mean over eight O, or two atoms of that metal, drawn at random from the perfect cell, and the difference is added to the initial-state shift. A defect's cell is aligned with the perfect one on the levels of the half of the atoms that lie furthest from the defect. The atoms described are any hydroxyl's O, the nearest metal to any H on metal and, where electrons are trapped, the nearby metal or pair of metals whose spheres gain most s electrons in r²SCAN. Beside an H, those must also match the metals that hold the electrons in our DFT code. If that leaves no O or no metal, the most changed one is added, which is that within 4 Å whose 1s level the defect moves most, up or down. In, Ga and Zn count as bonded to O within 2.65, 2.35 and 2.5 Å, and to H within 2.45, 2.2 and 2.25, and H to O within 1.3.", "film's_making": "The film is modelled by 8 cubic, periodic and stoichiometric cells of 174 atoms, with no surface and no hydrogen of their own. A learned potential cooled each from a melt, at 10 K/ps from 1,900 to 700 K, at no pressure. r²SCAN relaxed the cells to zero pressure, though a cube keeps a shear stress of about 1 GPa, and aged them: it put a vacancy (neutral, and +2) or a proton at each O, or a hydride beside each metal atom, relaxed, undid that and relaxed again, and kept any form that was over 0.04 eV lower with no O–O or metal–metal bond. A wider search can still find lower ones. A sputtered or ALD film isn't made so, and its structure may differ.", "known_errors": "An initial-state shift can have the wrong sign beside a defect: in our first 450 or so defects, r²SCAN's hole added 0.4 to 1.0 eV at a hydroxyl, and took 0.3 to 1.0 eV from a metal with trapped electrons, 0.2 ± 0.1 from a hydride's metal and 0.1 ± 0.2 from an O beside a vacancy. Beside a charged defect that was alone, with no free carriers, the shifts would be roughly 0.2 eV higher for each positive charge and lower for each negative one, which can be 100% of them, and that isn't added. The few drawn atoms leave the zero of the shifts with a hole unsure by about 0.04 eV, or 8% of a shift of 0.5 eV. In five defects' cells, a cutoff of 600 eV or four k-points moved r²SCAN's shifts by at most 0.01 eV, or 2% of their mean size. Between gases, such shifts were within about 5% of those of PySCF with all electrons, though each metal had only two or three gases. No larger cell was tried, and no second code has repeated a film.", "lab_check": "Against hydroxyls' measured O 1s shifts in eight crystalline hydroxides and oxyhydroxides, r²SCAN's were 14% (0.16 eV) off on average, mostly too small, which passes our bar of 25%. LAK's and HSE06's were 12% off. In amorphous InGaZnO₄, ZnGa₂O₄ and ZnAl₂O₄, seven separations of O 1s from a metal's line, less the same in that metal's own oxide, were 92% (0.23 eV) off in r²SCAN, which misses that bar, though the sources themselves scatter by 0.1 to 0.3 eV. The shifts of metal–metal bonds in GaSe and InSe had the right sign and were 33% too small, but are too few for a test. No shift at a vacancy or a hydride was checked.", "series": "XPS shifts: single H atoms in oxygen vacancies in amorphous In–Ga–Zn oxide (In:Ga:Zn = 1:4:1)", "cell": {"name": "cell 8, site 73", "atoms_with_no_defect": "In12 Ga48 Zn12 O102", "side_Å": 12.8, "film's_density_g/cm³": 5.53}, "charge": "+1", "hydrogen_is": "H on metal", "metals_about_the_vacant_site_in_the_perfect_film": "InGa2", "atoms_within_4_Å_of_the_defect_or_described_below,_by_their_numbers_in_this_cell,_xyz_in_Å": "the vacant site: 0.44 0.62 -0.68; H 173: 0.00 0.00 0.00; Ga 43: -1.56 0.28 0.11; O 79: 0.94 2.08 -1.29; Ga 32: 1.78 1.82 0.29; In 8: 1.70 0.24 -2.26; O 114: 2.92 0.50 -0.36; O 100: -1.85 -1.60 -0.63; O 115: 1.25 1.35 1.94; O 128: -1.53 1.92 1.15; O 163: -0.15 -0.27 -3.18; O 138: -2.22 1.13 -1.45; O 151: 0.43 -2.63 1.04; O 78: -1.20 -0.56 2.61; Ga 50: -0.56 -2.94 -0.44; Ga 35: -1.39 1.06 -3.12; Zn 65: 2.23 -2.27 1.16; In 3: -0.67 1.49 3.00; O 80: 2.56 -1.68 -2.21; O 106: -3.38 -0.15 0.97; In 4: 0.24 3.95 -1.95; O 167: -0.62 2.66 -3.47; O 156: 0.20 -3.09 -2.11; O 131: 2.93 3.29 0.46; O 139: 2.83 1.27 -3.64; In 11: 0.08 -1.97 3.35; Ga 18: -2.94 -1.14 2.44; Zn 70: -0.94 -2.03 -3.32", "atoms": [{"line": "O 1s of atom 131", "is": "the most changed O within 4 Å", "neighbours_(and_how_many_O_each_metal_has)": "Ga at 1.87 Å (4 O), Ga at 1.87 Å (4 O), Ga at 1.88 Å (5 O)", "from_the_defect_Å": 3.82, "in_the_perfect_film": "Ga at 1.81 Å (5 O), Ga at 1.89 Å (5 O), Ga at 1.95 Å (5 O)", "moved_from_there_Å": 0.48, "initial-state_shift_in_r²SCAN_eV": 0.3, "of_which_the_change_from_the_perfect_film_eV": 1.05, "shift_with_the_hole_eV": {"r²SCAN": 0.47, "LAK": 0.49, "HSE06": 0.5}}, {"line": "Ga 2p of atom 43", "is": "the nearest metal to an H on metal", "neighbours": "O at 1.89, 1.94, 2.04 and 2.06 Å; H at 1.59 Å; nearest metal Ga at 3.06 Å", "from_the_defect_Å": 1.59, "in_the_perfect_film": "O at 1.81, 1.86, 1.87 and 1.88 Å; nearest metal Ga at 3.01 Å", "moved_from_there_Å": 0.4, "initial-state_shift_in_r²SCAN_eV": -0.35, "of_which_the_change_from_the_perfect_film_eV": -0.44, "shift_with_the_hole_eV": {"r²SCAN": -0.48, "LAK": -0.46, "HSE06": -0.52}}], "other_atoms_within_4_Å": {"columns": "the atom (and its neighbours), its distance from the defect in Å, its initial-state shift in r²SCAN, and the change in that from the perfect film, in eV", "rows": ["O 79 (In2Ga, was InGa2) 1.65 -0.40 -0.18", "Ga 32 (4 O, was 5 O) 2.04 -0.35 0.16", "In 8 (5 O, was 4 O) 2.05 -0.05 -0.20", "O 114 (InGa2, was Ga2Zn) 2.50 -0.02 0.00", "O 100 (Ga3) 2.52 0.00 -0.40", "O 115 (InGa2) 2.67 -0.07 0.11", "O 128 (InGa2) 2.71 -0.41 -0.66", "O 163 (InGaZn) 2.72 -0.14 0.04", "O 138 (Ga3) 2.82 -0.29 -0.08", "O 151 (InGaZn) 2.86 -0.38 0.22", "O 78 (In2Ga) 2.92 0.06 0.04", "Ga 50 (4 O) 3.03 -0.16 -0.12", "Ga 35 (4 O) 3.08 -0.31 -0.16", "Zn 65 (3 O, was 4 O) 3.38 0.79 0.70", "In 3 (6 O) 3.41 -0.27 -0.16", "O 80 (InGa2) 3.48 -0.20 -0.06", "O 106 (InGa2) 3.52 -0.13 -0.23", "In 4 (6 O) 3.57 -0.37 -0.11", "O 167 (InGa2) 3.61 -0.31 -0.26", "O 156 (Ga2Zn) 3.75 -0.13 -0.17", "O 139 (InGaZn) 3.86 -0.49 0.01", "In 11 (5 O) 3.89 0.11 -0.02", "Ga 18 (4 O) 3.98 -0.29 -0.09", "Zn 70 (4 O) 3.99 -0.03 0.11"]}, "initial-state_shifts_in_r²SCAN_of_the_cell's_101_O": {"mean_change_from_the_perfect_film_of_the_15_within_4_Å_eV": -0.04, "greatest_eV": {"here": 0.98, "at_the_same_sites_in_the_perfect_film": 0.79}, "number_over_+0.8_eV": {"here": 1, "at_the_same_sites_in_the_perfect_film": 0}}, "rough_addition_to_the_shifts_beside_the_defect_if_it_were_alone,_with_no_background_or_free_carriers,_as_a_point_charge_in_the_film's_calculated_static_permittivity_eV": 0.22, "mean_seconds_for_one_hole_on_16_vCPUs,_with_the_last_two_starting_from_r²SCAN's_orbitals": {"the start in PBEsol": 308, "r²SCAN": 480, "LAK": 582, "HSE06": 3460}, "run_times": ["r²SCAN ground state, with core levels and field gradients, in VASP, 2 runs (174 atoms): 799 to 873 s each on 16 vCPUs (AMD EPYC).", "single points with a core hole in r²SCAN, then LAK, then HSE06, in VASP, 2 runs (174 atoms): 4,521 to 5,139 s each on 16 vCPUs (AMD EPYC).", "LAK ground state, with core levels and field gradients, in VASP (174 atoms): 989 s on 16 vCPUs (AMD EPYC).", "HSE06 ground state, with core levels and field gradients, in VASP (174 atoms): 3,074 s on 16 vCPUs (Intel Xeon)."]}